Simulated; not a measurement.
{"formula": "Sr2RhN2", "space_group": "I4/mmm", "property": "band gap", "method": {"name": "HSE06, without phonons or spin–orbit coupling", "program": "dft", "known_error": "In our tests HSE06 left no gap in two magnets that are measured to have one of about 1 eV or more."}, "notes": ["The calculation keeps the crystal's symmetry, so it could miss a gap that needs orbitals or charges to order, or atoms to pair.", "Spin–orbit coupling, which is left out, can open a gap in a partly filled 4d or 5d shell.", "An atomic sphere holds only a third to three quarters of a 4d or 5d ion's spin.", "The remaining notes are on the crystal's structure and ground state.", "r²SCAN can give a metal moments that are too large, or that the real one lacks, and can choose the wrong order."], "caution": "The crystal's structure or ground state is in some doubt; see the notes after the results.", "values": {"band_gap_eV": 0.0, "sizes_of_the_largest_moments_within_atomic_spheres_μB": {"Rh": 0.49}}, "structure": {"cell": {"a": 3.864, "c": 12.699}, "sites": [["Sr", "4e", 0, 0, 0.3541], ["Rh", "2a", 0, 0, 0], ["N", "4e", 0, 0, 0.1459]], "relaxed_in": "r²SCAN", "starting_structure": "a calculated one, made by putting other elements into a structure from the Materials Project or the Crystallography Open Database and relaxing it with the learned potential PET-OMat"}, "ground_state": {"method": "r²SCAN", "program": "dft", "energy_above_hull_meV_per_atom": 62, "band_gap_eV": 0.0, "magnetic_order": "ferromagnetic", "kind_of_order_is_decided_in_this_method": false}, "notes_on_the_results": {"notes": ["It isn't counted as a half-metal in HSE06: the minority spin has a gap of 0.29 eV, but the Fermi level lies at or beyond its lower edge.", "The remaining notes are on the crystal's structure and ground state.", "The magnetic order is undecided, since the lowest states are too close to rank with confidence.", "The Rh ions lie on a symmetry axis and, by a rough count from the net moment, may have their d level partly filled. Uniform strains that split it led to no clearly lower state, but no run started from a Jahn–Teller distortion that alternates from ion to ion. So r²SCAN could have missed a gap that needs such a distortion, or an order of the orbitals or charges.", "The ground state leaves out spin–orbit coupling, which is strong on Rh, and can change or remove the moments, and with them the order and any gap."]}, "run_times": {"this_property": ["HSE06 single point with band energies, 2 runs (5 atoms, 147 k-points, bands at 10 k-points, spin-polarised): 22 s each on 16 vCPUs (AMD EPYC).", "PBEsol+U single point, 2 runs (5 atoms, 32 k-points, spin-polarised): 3 s each on 4 vCPUs (AMD EPYC).", "PBEsol+U search for the lowest filling of the orbitals (5 atoms, 32 k-points, spin-polarised, light settings): 33 s on 4 vCPUs (AMD EPYC).", "Together these used 14 vCPU-minutes."]}}